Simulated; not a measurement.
{"formula": "Mg2Ga7", "space_group": "P-31m", "property": "relaxed structure and formation energy", "method": {"name": "r²SCAN", "program": "dft", "known_error": "On alloys and other crystals with few anions or none in our tests, it missed measured formation enthalpies by 0.05 eV per atom and volumes by 1.5% on average. Its competing phases and elements may have used any of our builds. Put on one zero, their energies agreed within 0.13 meV per atom in nine of ten, but about one magnetic run in fifty ended in another state."}, "notes": ["A learned potential took the relaxation's first steps, and DFT finished it. No distortion of lower symmetry was looked for, except any that an order of spins or orbitals brings, so the crystal may be unstable against one.", "The hull is built from a list of measured and predicted phases of these elements, in the same method. Most of those were relaxed by a learned potential and then loosely by DFT, which in a few left the potential's cell as it was.", "The states at the Fermi level are averaged over about 0.1 eV.", "A label such as Ga1 counts that element's sites, in the structure's order.", "The formation energy is relative to hcp Mg and α-Ga.", "Our list of phases has no other structure of this formula, so none was compared."], "values": {"formation_energy_eV_per_atom": 0.02, "energy_above_hull_meV_per_atom": 127, "cohesive_energy_eV_per_atom": 2.57, "band_gap_eV": 0.0, "states_at_fermi_level_per_eV_per_atom": 0.32, "unenhanced_sommerfeld_coefficient_mJ_per_K2_per_mol_of_atoms": 0.76, "density_g_per_cm3": 5.28, "volume_Å3_per_atom": 18.75, "magnetic_order": "none", "dimensions_of_bonding": 3, "is_polar": false, "nearest_neighbours_Å": {"Ga–Ga": 2.65, "Mg–Ga": 2.84}, "neighbours": {"Mg": "9 Ga (6 at 2.84 and 3 at 3.26 Å) and 3 Mg at 3.26 Å [distorted cuboctahedron]", "Ga1": "6 Ga at 2.79 Å and 6 Mg at 3.26 Å [cuboctahedron]", "Ga2": "10 Ga (4 at 2.65 to 2.79 and 6 at 3.18 to 3.30 Å) and 2 Mg at 2.84 Å [distorted cuboctahedron]"}, "lowest_mixture_of_other_formulas": [{"formula": "Mg2Ga5", "space_group": "I4/mmm", "share_of_atoms": 0.778, "formation_energy_eV_per_atom": -0.137, "structure_is_from": "the Materials Project"}, {"formula": "Ga", "share_of_atoms": 0.222}], "energy_above_that_mixture_meV_per_atom": 127}, "structure": {"cell": {"a": 5.647, "c": 6.11}, "sites": [["Mg", "2c", "1/3", "2/3", 0], ["Ga", "1a", 0, 0, 0], ["Ga", "6k", 0.3247, 0, 0.3438]], "relaxed_in": "r²SCAN", "before_relaxation": {"source": "a calculated one from the Alexandria database", "space_group": "P-31m", "cell": {"a": 5.599, "c": 6.422}, "sites": [["Mg", "2c", "1/3", "2/3", 0], ["Ga", "1a", 0, 0, 0], ["Ga", "6k", 0.3304, 0, 0.3445]]}}, "notes_on_the_results": {"notes": ["No moments survive from a start with parallel spins."]}, "run_times": {"relaxation_and_ground_state": ["The learned potential PET-MAD, first guess at the structure, which DFT may not use (9 atoms): 15 s on 4 vCPUs (AMD EPYC).", "r²SCAN single point, 4 runs (9 atoms): from 10 s (294 k-points, light settings) to 16 s (648 k-points) on 4 vCPUs (AMD EPYC), summing to 50 s.", "r²SCAN relaxation, 2 runs (9 atoms): 9 s (648 k-points, 5 steps) and 13 s (294 k-points, 11 steps) on 16 vCPUs (AMD EPYC).", "r²SCAN single point with band energies (9 atoms, 7×7×7 k-mesh, bands at 179 k-points): 8 s on 16 vCPUs (AMD EPYC).", "Together these used 12 vCPU-minutes."]}}